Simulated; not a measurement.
{"formula": "La6MgGe2S14", "space_group": "P3", "property": "Seebeck coefficient against doping and temperature", "of": {"carriers": "electrons"}, "method": {"name": "Boltzmann equation at a constant relaxation time, on r²SCAN's bands with spin–orbit coupling", "program": "The DFT code and BoltzTraP2 26.3.1", "known_error": "In our only tests with gaps over 1 eV in r²SCAN, on three oxides and TiCoSb, whose gaps reach 2.2 eV, it fell short of all 14 measured coefficients, typically by a third. Our checks add no k-points between the lines that a note describes, so a value can occasionally be off by several times what they show, above all where many bands cross near an edge, as in a supercell."}, "notes": ["Each mass is that of one parabolic band with as many electrons and the same conductivity or Seebeck coefficient.", "The values without an axis are for grains of all orientations side by side.", "While one sign of carrier conducts, the coefficient depends on how the relaxation time changes with energy, and not on its length. The second set of values has scattering in proportion to the density of states, which in doped crystals missed measurements by more, nearly always falling short, and sometimes had the wrong sign.", "The highest power factor is sought among the dopings of 10¹⁷ to 10²¹ per cm³ that give the coefficient the carriers' own sign, and leave the Fermi level within 0.5 eV of the gap.", "Doping only moves the Fermi level in the static crystal's bands, which is crude at 10²¹ per cm³. Phonon drag and polarons are left out, and whether the crystal can be so doped or so heated isn't calculated.", "The remaining notes are on the crystal's structure and ground state.", "The gap in r²SCAN is typically 20 to 30% too narrow, by our tests."], "structure": {"cell": {"a": 10.406, "c": 5.838}, "sites": [["La", "3d", 0.1244, 0.357, 0], ["La", "3d", 0.3565, 0.2312, 0.4929], ["Mg", "1a", 0, 0, 0.7607], ["Ge", "1b", "1/3", "2/3", 0.4169], ["Ge", "1c", "2/3", "1/3", 0.9077], ["S", "1b", "1/3", "2/3", 0.7895], ["S", "1c", "2/3", "1/3", 0.2812], ["S", "3d", 0.0865, 0.2443, 0.5237], ["S", "3d", 0.1092, 0.5885, 0.2673], ["S", "3d", 0.244, 0.1601, -0.0004], ["S", "3d", 0.5216, 0.1087, 0.7606]], "relaxed_in": "r²SCAN", "starting_structure": "a calculated one from the Alexandria database"}, "values": {"net_doping_per_cm3": [1e+18, 1e+19, 1e+20, 1e+21], "seebeck_coefficient_microvolt_per_K": {"300 K": [-564, -367, -181, -65], "600 K": [-662, -464, -270, -101], "900 K": [-711, -513, -316, -130]}, "seebeck_coefficient_with_scattering_by_density_of_states_microvolt_per_K": {"300 K": [-514, -318, -142, 6], "600 K": [-604, -407, -212, -41], "900 K": [-656, -458, -261, -78]}, "seebeck_coefficient_by_axis_microvolt_per_K": {"a": {"300 K": [-552, -355, -167, -42], "600 K": [-641, -443, -249, -87], "900 K": [-697, -499, -303, -125]}, "c": {"300 K": [-575, -378, -193, -76], "600 K": [-676, -478, -284, -109], "900 K": [-720, -522, -324, -132]}}, "conductivity_over_relaxation_time_1e18_per_ohm_m_s": {"300 K": [0.025, 0.24, 2.3, 15], "600 K": [0.018, 0.18, 1.8, 13], "900 K": [0.014, 0.14, 1.3, 11]}, "conductivity_over_relaxation_time_by_axis_1e18_per_ohm_m_s": {"a": {"300 K": [0.017, 0.17, 1.6, 7.7], "600 K": [0.011, 0.11, 1.0, 6.4], "900 K": [0.0077, 0.077, 0.74, 5.3]}, "c": {"300 K": [0.039, 0.39, 3.8, 31], "600 K": [0.033, 0.33, 3.2, 26], "900 K": [0.026, 0.26, 2.5, 21]}}, "fermi_level_above_the_conduction_band_bottom_eV": {"300 K": [-0.1, -0.04, 0.03, 0.15], "600 K": [-0.28, -0.16, -0.03, 0.13], "900 K": [-0.48, -0.3, -0.11, 0.1]}, "conductivity_mass_in_electron_masses": {"300 K": [1.1, 1.2, 1.2, 1.8], "600 K": [1.5, 1.5, 1.6, 2.2], "900 K": [2.0, 2.0, 2.1, 2.7]}, "seebeck_mass_in_electron_masses": {"300 K": [1.7, 1.7, 1.8, 2.2], "600 K": [1.8, 1.8, 1.9, 1.8], "900 K": [1.8, 1.8, 1.8, 1.7]}, "highest_power_factor_over_relaxation_time_1e10_W_per_m_K2_s": {"300 K": 7.8, "600 K": 17, "900 K": 20}, "doping_at_that_power_factor_per_cm3": {"300 K": 2e+20, "600 K": 4e+20, "900 K": 5e+20}, "seebeck_coefficient_at_that_power_factor_microvolt_per_K": {"300 K": -148, "600 K": -167, "900 K": -184}, "gap_of_these_bands_eV": 2.3}, "ground_state": {"method": "r²SCAN", "program": "dft", "energy_above_hull_meV_per_atom": 0, "magnetic_order": "none"}, "notes_on_the_results": {"notes": ["The bands have a gap of 2.30 eV, against a gap of 2.32 eV without spin–orbit coupling. r²SCAN puts empty f bands too low and filled ones too high, so these results would be unreliable if the narrow f bands of La lay near a band edge, which this calculation doesn't tell.", "Within 0.3 eV of their bottom, the conduction bands have minima at K (2 valleys), at a point near k = (0, 0, 0.35) (2 valleys, 0.14 eV higher) and at H (2 valleys, 0.21 eV higher). Here k is in the reciprocal axes of the conventional cell. Valleys with a barrier of under 15 meV between them count as one. Where two bands cross, the interpolation can make the crossing look like a valley.", "The sums count the calculated bands' states within 1.2 eV of the band edges, with BoltzTraP2's limit on the Fermi function's argument (fd._FD_XMAX) set to 60. For the second set, our script finds the mean squared velocity at each energy in bins of 0.005 meV, on up to eight randomly shifted k-meshes.", "BoltzTraP2 interpolated the bands from 520 k-points that symmetry leaves distinct, and misses further points near the edges by about 3 meV. The crystal's lattice planes lie up to 9.0 Å apart, so each k-point near a band edge was put on a line of 16 across the zone, at right angles to those planes. As a check, the sums were repeated with lines of half as many, with other random shifts. That changes the given tables of Seebeck coefficients and conductivities by 1% or less, with a coefficient's size taken as at least 86 μV/K and at most 500."]}, "run_times": {"this_property": ["r²SCAN+SOC single point with band energies, 3 runs (23 atoms, 24 k-points): from 30 s (bands at 18 k-points) to 5.5 min (bands at 83 k-points) on 16 vCPUs, summing to 7.3 min.", "r²SCAN+SOC single point with band energies, 3 runs (23 atoms, 24 k-points, bands at 145 k-points): 4.0 to 13 min each on 16 vCPUs (Intel Xeon), summing to 26 min.", "BoltzTraP2, band interpolation and Boltzmann transport, 2 runs (23 atoms, 60 bands): 43 s (520 irreducible k-points) and 48 s (228 irreducible k-points) on 4 vCPUs (AMD EPYC).", "BoltzTraP2, band interpolation and search for valleys (23 atoms, 60 bands, 91 irreducible k-points): 4 s on 4 vCPUs (AMD EPYC).", "Together these used 8.9 vCPU-hours."]}}